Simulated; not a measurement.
{"formula": "Mo5Si3", "space_group": "I4/mcm", "property": "core-level shift in X-ray photoemission", "of": {"line": "Mo 3d", "reference": "molybdenum, in space group 229"}, "method": {"name": "r²SCAN without spin–orbit coupling, with a core electron lifted to the Fermi level on one atom in a supercell of 48 atoms, and the valence electrons relaxed (ΔSCF). Our own script subtracts the reference crystal's result", "program": "VASP 6.6.1", "known_error": "In our tests on 43 lines of metals it missed the measured shifts by 0.3 eV on average, and Pd's and Pt's in intermetallics were about 0.6 too high."}, "notes": ["The sites of Mo are numbered as the structure lists them, and a value without a site is the mean over its atoms.", "A positive shift is a higher binding energy than the reference's. The initial-state part is from the level's depth in the ground state, and the screening part is positive where the hole is screened less well than in the reference. Satellites, vibrations and surfaces are left out.", "The level's depth is from the crystal's own cell, and the screening part from two runs of the supercell with the same settings, with the hole and without. There the hole's atom is a species of its own, and the others may have softer PAW files.", "The reference was calculated at its measured structure."], "structure": {"cell": {"a": 9.64, "c": 4.895}, "sites": [["Mo", "4b", 0, 0.5, 0.25], ["Mo", "16k", 0.0768, 0.2239, 0], ["Si", "4a", 0, 0, 0.25], ["Si", "8h", 0.1672, 0.6672, 0]], "relaxed_in": "r²SCAN", "starting_structure": "a measured one from the Crystallography Open Database"}, "values": {"binding_energy_from_the_fermi_level_eV": 227.66, "binding_energy_shift_eV": -0.24, "initial_state_part_eV": -0.08, "screening_part_eV": -0.16, "binding_energy_from_the_fermi_level_by_site_eV": {"Mo1": 227.62, "Mo2": 227.67}, "binding_energy_shift_by_site_eV": {"Mo1": -0.28, "Mo2": -0.23}, "initial_state_part_by_site_eV": {"Mo1": -0.21, "Mo2": -0.05}, "screening_part_by_site_eV": {"Mo1": -0.07, "Mo2": -0.18}, "counted_from": "the Fermi level", "reference_counted_from": "the Fermi level"}, "ground_state": {"method": "r²SCAN", "program": "our DFT code", "energy_above_hull_meV_per_atom": 0, "magnetic_order": "none"}, "run_times": {"this_property": ["VASP, r²SCAN ground state with its core levels, 2 runs: 26 s (1 atom, 24×24×24 k-mesh) and 2.4 min (16 atoms, 375 k-points) on 16 vCPUs.", "VASP, r²SCAN ΔSCF core-level binding energy from a ground state and a core-hole run, 3 runs: from 4.3 min (27 atoms, 4×4×4 k-mesh) to 21 min (48 atoms, 75 k-points) on 16 vCPUs, summing to 38 min.", "Together these used 11 vCPU-hours.", "Its runs, timed or not, include those on its reference."]}}